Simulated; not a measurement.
{"formula": "HgSnS", "space_group": "P3m1", "property": "relaxed structure and formation energy", "method": {"name": "r²SCAN+rVV10", "program": "our DFT code", "known_error": "On layered crystals in our tests, it missed measured formation enthalpies by 0.08 eV per atom and volumes by 1.9% on average. Its competing phases and elements may have used any of our builds. Put on one zero, their energies agreed within 0.13 meV per atom in nine of ten, but about one magnetic run in fifty ended in another state."}, "notes": ["The values with spin–orbit coupling rest on a further run, with no atom moved. All the others leave it out. In our tests on six compounds, our DFT code and VASP differed by 0.01 eV per atom on average in the coupling's effect on the formation energy.", "The hull is built from a list of measured and predicted phases of these elements, in the same method. Most of those were relaxed by a learned potential and then loosely by DFT, which in a few left the potential's cell as it was."], "caution": "Some of these results are doubtful; see the notes after them.", "structure": {"cell": {"a": 3.705, "c": 7.263}, "sites": [["Hg", "1a", 0, 0, 0], ["Sn", "1b", "1/3", "2/3", 0.4065], ["S", "1c", "2/3", "1/3", 0.6091]], "relaxed_in": "r²SCAN+rVV10", "before_relaxation": {"source": "a calculated one from the Alexandria database", "space_group": "P3m1", "cell": {"a": 3.788, "c": 7.664}, "sites": [["Hg", "1a", 0, 0, 0], ["Sn", "1b", "1/3", "2/3", 0.3913], ["S", "1c", "2/3", "1/3", 0.5815]]}}, "values": {"formation_energy_eV_per_atom": -0.215, "energy_above_hull_meV_per_atom": 133, "cohesive_energy_eV_per_atom": 2.64, "band_gap_eV": 0.45, "gap_is_direct": false, "least_direct_gap_eV": 1.38, "density_g_per_cm3": 6.76, "volume_Å3_per_atom": 28.78, "magnetic_order": "none", "formation_energy_with_spin_orbit_eV_per_atom": -0.184, "band_gap_with_spin_orbit_eV": 0.39, "least_direct_gap_with_spin_orbit_eV": 1.25, "dimensions_of_bonding": 2, "is_polar": true, "nearest_neighbours_Å": {"Sn–S": 2.6, "Hg–S": 3.55}, "neighbours": {"Hg": "3 S at 3.55 Å [HgS₃, with angles of 63°]", "Sn": "3 S at 2.60 Å [SnS₃ trigonal pyramid]", "S": "3 Sn at 2.60 Å and 3 Hg at 3.55 Å"}, "shortest_distances_of_other_pairs_Å": {"Hg–Sn": 3.65, "Hg–Hg": 3.71, "Sn–Sn": 3.71}, "lowest_mixture_of_other_formulas": [{"formula": "SnS", "space_group": "Pnma", "share_of_atoms": 0.667, "formation_energy_eV_per_atom": -0.522, "structure_is_from": "the Materials Project"}, {"formula": "Hg", "share_of_atoms": 0.333}], "energy_above_that_mixture_meV_per_atom": 133}, "repeats": [{"of": "relaxation and ground state", "report": ["VASP relaxed HgSnS again in r²SCAN+rVV10, from our DFT code's structure but with its own starting spins, with VASP's own PAW files and energies of the elements. Our DFT code's values are in brackets.", "It has space group P3m1, with a = 3.711 Å (3.705 Å), c = 7.260 Å (7.263 Å), and no atom shifted by more than 0.002 Å within the cell.", "Formation energy: −0.222 eV per atom (−0.215).", "Volume: 28.87 Å³ per atom (28.78).", "Gap: 0.46 eV (0.45)."], "run_times": {"this_calculation": ["The learned potential PET-OMat, finite-difference Hessian to precondition DFT's relaxation, 2 runs (3 atoms): 11 to 12 s each on 4 vCPUs (AMD EPYC)."]}}], "notes_on_the_results": {"notes": ["A learned potential took the relaxation's first steps, and DFT finished it. Its relaxation looked for no distortion of lower symmetry, except any that an order of spins or orbitals brings. A separate calculation of its harmonic phonons, in the same method, gave an imaginary mode. That may mean that the crystal would distort at 0 K. These values are for the structure as given.", "With a gap as narrow as this crystal's, r²SCAN+rVV10 can put the wrong valley lowest, as it does in Ge.", "Through its 3 S, Hg shares edges with 3 Sn, and corners with 6 Hg (Hg–S–Hg 63°) and 3 Sn. Through its 3 S, Sn shares edges with 3 Hg, and corners with 3 Hg and 6 Sn (Sn–S–Sn 91°).", "The strongest bonds, judged by their lengths, form layers, and the shortest contact between those is Hg–Sn at 3.65 Å.", "The formation energy is relative to solid Hg, grey Sn and orthorhombic S₈.", "Another structure of this formula, one from Alexandria in space group P2_1/m, lies 41 meV per atom below the crystal. That structure has a formation energy of −0.256 eV per atom and 27.3 Å³ per atom, and is listed with 6 atoms in its primitive cell. On its own mesh of k-points, that structure's gap is zero in r²SCAN+rVV10.", "No moments survive from a start with parallel spins.", "The band gap is indirect, from Γ to M. The least direct gap lies at a point near k = (0, 0.39, 0.33). Here k is in the reciprocal axes of the conventional cell.", "In r²SCAN+rVV10, a gap as narrow as this crystal's is often half the real one, or less."]}, "run_times": {"relaxation_and_ground_state": ["The learned potential PET-MAD, first guess at the structure, which DFT may not use (3 atoms): 15 s on 4 vCPUs (AMD EPYC).", "Our DFT code, r²SCAN+rVV10 single point, 3 runs (3 atoms): from 7 s (576 k-points) to 9 s (108 k-points, spin-polarised) on 4 vCPUs (AMD EPYC), summing to 23 s.", "Our DFT code, r²SCAN+rVV10 relaxation, 2 runs (3 atoms): 15 s (243 k-points, 8 steps) and 16 s (500 k-points, 5 steps) on 4 vCPUs (AMD EPYC).", "Our DFT code, r²SCAN+rVV10 single point with band energies, 3 runs (3 atoms, 375 k-points): from 8 s (bands at 38 k-points) to 16 s (bands at 208 k-points) on 4 vCPUs (AMD EPYC), summing to 32 s.", "Our DFT code, r²SCAN+rVV10+SOC single point with band energies (3 atoms, 196 k-points, bands at 12 k-points): 9 s on 4 vCPUs (AMD EPYC).", "Together these used 7.3 vCPU-minutes."]}}